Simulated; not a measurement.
{"subject": "InAs with Sc on 1.56% of the In sites (2.8×10²⁰ cm⁻³)", "series": ["Dopants on 1.56% of the In sites of InAs (2.8×10²⁰ cm⁻³)", "Sc on In in InAs"], "host": {"name": "InAs", "space_group": "F-43m", "conventional_vectors_ang": {"a": [6.082, 0.0, 0.0], "b": [0.0, 6.082, 0.0], "c": [0.0, 0.0, 6.082]}, "about": "Its lattice was relaxed beforehand in our DFT code, with r²SCAN+rVV10.", "conduction_edge_at": "Γ", "valence_edge_at": "Γ"}, "cell": {"about": "One neutral dopant in a periodic cell with the undoped lattice, so the dopants form an ordered array, all of them substitutional, with no pairs, clusters or compensating defects. It doesn't show whether so much can be dissolved, or how much of it would be active in a real sample. In particular, one neutral dopant can't form a negative DX centre by taking another's electron.", "formula": "In63As64Sc", "nearest_dopants_apart_ang": 17.2, "vectors_ang": [[0.0, 12.165, 12.165], [12.165, 0.0, 12.165], [12.165, 12.165, 0.0]]}, "structure": {"method": "r²SCAN in VASP 6.6.1 (our patched build), on a k-mesh of 3×3×3, through Γ, with our own optimiser. PBEsol first relaxed 6 starts with no symmetry in a cell of 64 atoms: the dopant on its site, with its neighbours moved out or in, with a bond broken in either of two ways, and shaken. r²SCAN then relaxed the lowest few there, each with the symmetry that it nearly had, and the best once more with no symmetry and a bond stretched. The lowest, and up to three others that might be lower at this concentration, were then relaxed in this cell. A form with less symmetry is taken only if it's lower by about 0.03 eV. In r²SCAN, a dopant whose valence differs from the replaced atom's began with a moment, and unless one is given lost it, or was lower without it. A hybrid's own relaxation, which wasn't run, might trap a carrier that this leaves free.", "site": "In site, beside 4 As", "point_group": "-43m", "keeps_the_site's_symmetry": true, "dopant's_move_ang": 0.0, "bonds_ang": ["As 2.625", "As 2.625", "As 2.625", "As 2.625"], "the_replaced_atom's_bonds_ang": ["As 2.634", "As 2.634", "As 2.634", "As 2.634"], "atoms_near_the_dopant_ang": ["Sc 0.000 0.000 0.000", "As 1.515 1.515 1.515", "As 1.515 -1.515 -1.515", "As -1.515 1.515 -1.515", "As -1.515 -1.515 1.515"]}, "lattice_strain": {"method": "r²SCAN in VASP 6.6.1 (our patched build): the doped cell's stress, less the undoped cell's and corrected for the plane waves' cutoff and the forces left on its atoms, over the host's stiffness. This is the strain that would free the cell, to first order, averaged over the dopant's orientations. It includes the free carriers' own effect. The bands below are at the undoped lattice, and the gap's further change is the undoped host's under this strain, in r²SCAN.", "known_error": "Against measured lattices, for 17 dopants in Si, Ge, diamond, GaAs, GaSb and two oxides, the median error in the strain over the dopants' density was 0.25 Å³, or 9%, with every sign right, which passed our check. In those oxides, Nb's in SrTiO₃ was 1% too large, and Sn's in In₂O₃ 37% too small. It has no layered host.", "mean_linear_strain_percent": 0.002, "linear_strain_over_the_dopants'_density_ang3": 0.06, "gap's_further_change_eV": 0.0}, "bands": {"method": "Each method is a self-consistent run in VASP 6.6.1 (our patched build) on the structure above, with a Gaussian smearing of 0.08 eV and no spin–orbit coupling. Our own script unfolds its orbitals by projecting them on the host's Bloch states. A doped cell's band edge is where most of the weight of the host's edge state has gone, so the dopant's own states may lie in the gap beyond it. Where the dopant splits degenerate states, an edge or valley is the mean of those that fold onto one k-point of the cell. Changes are from the same cell with no dopant, and an edge's own shift is against the mean potential at the cores of the host's atoms beyond the dopant's neighbours. A share on an atom is that of the weight within all the atoms' spheres. Carriers count as free where over half of their orbital (or 35%, if that gives a whole number of them) lies on the host's few states nearest the edge, or nearly all on its nearest dozen, and the edge itself holds some. Two filled orbitals that share one such state evenly count as one. The plane waves reach 330 eV, with the PAW files As_GW, In_d_GW and Sc_sv. The array folds host states near the conduction edge onto each other, and the dopant's self-consistent potential mixes them. The scattering potential is the root-mean-square matrix element between those that first become nearly level, about 1.25 eV from the edge and 0.45 Å⁻¹ apart, times the cell's volume. Where a second band is nearly level at the same wavevector, the mean includes the element with it too, which may be zero by symmetry. In the Born approximation the rate of scattering between them goes as its square. It isn't a mobility, and says nothing of scattering between other states. It's left out where the dopant mixes them strongly with further levels. Levels are from the doped cell's valence edge, and their ranges are over the k-points that were run. The dopant's own are the states with over a quarter of their weight on it, within the energies that were looked at.", "known_error": "For 11 isovalent dopants in tetrahedral hosts and In₂O₃, HSE06's change of gap, with the lattice free, always had the measured sign, and a median error of 0.02 eV, or 18% (15 to 34% in the meta-GGAs). It missed our check on the differences between one host's dopants. In our tests on F in ZnO and Al in Si, a cutoff of 620 eV with finer grids moved the meta-GGAs' change of gap, Fermi level and mass by at most 1%. For Al in 54 atoms of Si, a finer k-mesh moved HSE06's by 3%, 1% and under 1%. The array's shape matters. For 147 dopants in two shapes of cell, scaled to one concentration, r²SCAN's change of gap differed by a median of 0.012 eV (28% of it), and for one in ten by over 0.04 eV, or more than its own size. ", "r²SCAN, a meta-GGA": {"k_mesh": "3×3×3, through Γ", "spin": "It was run without spin.", "outcome": "It gives no free carriers.", "gap_change_eV": 0.082, "conduction_edge": {"shift_eV": 0.049, "weight_kept_percent": 97, "on_the_dopant_percent": 0.3}, "valence_edge": {"shift_eV": -0.033, "weight_kept_percent": 97, "on_the_dopant_percent": 1.3}, "gap_between_the_cell's_filled_and_empty_bands_at_the_k_points_run_eV": 0.21, "conduction_band_at_the_level_that_one_electron_for_each_dopant_would_reach": {"slope_over_the_undoped_band's": 0.95, "at_each_pair_of_k_points": [0.97, 0.97, 0.95, 0.93], "with_only_the_seven_nearest_put_down_to_the_array": 0.95, "with_the_array's_own_slowing": 0.94, "weight_kept_percent": 95, "on_the_dopant_percent": 1.6, "mostly_in_its_shell": "d", "on_the_replaced_atom_when_undoped_percent": 1.0}, "scattering_potential_for_electrons_eV_ang3": 130.0, "dopant's_own_levels": [{"shell": "d", "lies": "in the conduction band", "mean_eV": 1.9, "range_eV": [1.72, 2.36], "filled_percent": 0, "on_the_dopant_percent": 47}], "energies_looked_at_eV": [-1.0, 3.0]}, "TASK, a meta-GGA made for band gaps": {"k_mesh": "3×3×3, through Γ", "spin": "It was run without spin.", "outcome": "It gives no free carriers.", "gap_change_eV": 0.085, "conduction_edge": {"shift_eV": 0.052, "weight_kept_percent": 97, "on_the_dopant_percent": 0.2}, "valence_edge": {"shift_eV": -0.033, "weight_kept_percent": 97, "on_the_dopant_percent": 1.1}, "gap_between_the_cell's_filled_and_empty_bands_at_the_k_points_run_eV": 0.74, "conduction_band_at_the_level_that_one_electron_for_each_dopant_would_reach": {"slope_over_the_undoped_band's": 0.95, "at_each_pair_of_k_points": [0.97, 0.97, 0.96, 0.94], "with_only_the_seven_nearest_put_down_to_the_array": 0.95, "with_the_array's_own_slowing": 0.94, "weight_kept_percent": 95, "on_the_dopant_percent": 1.6, "mostly_in_its_shell": "d", "on_the_replaced_atom_when_undoped_percent": 0.9}, "scattering_potential_for_electrons_eV_ang3": 130.0, "dopant's_own_levels": [{"shell": "d", "lies": "in the conduction band", "mean_eV": 2.24, "range_eV": [2.17, 2.33], "filled_percent": 0, "on_the_dopant_percent": 57}, {"shell": "d", "lies": "in the conduction band", "mean_eV": 2.73, "range_eV": [2.64, 2.92], "filled_percent": 0, "on_the_dopant_percent": 40}], "energies_looked_at_eV": [-1.1, 3.4]}, "LAK, a meta-GGA made for gaps and bonding": {"k_mesh": "3×3×3, through Γ", "spin": "It was run without spin.", "outcome": "It gives no free carriers.", "gap_change_eV": 0.074, "conduction_edge": {"shift_eV": 0.043, "weight_kept_percent": 98, "on_the_dopant_percent": 0.2}, "valence_edge": {"shift_eV": -0.031, "weight_kept_percent": 97, "on_the_dopant_percent": 1.2}, "gap_between_the_cell's_filled_and_empty_bands_at_the_k_points_run_eV": 0.663, "conduction_band_at_the_level_that_one_electron_for_each_dopant_would_reach": {"slope_over_the_undoped_band's": 0.93, "at_each_pair_of_k_points": [0.95, 0.95, 0.94, 0.91], "with_only_the_seven_nearest_put_down_to_the_array": 0.93, "with_the_array's_own_slowing": 0.92, "weight_kept_percent": 94, "on_the_dopant_percent": 2.5, "mostly_in_its_shell": "d", "on_the_replaced_atom_when_undoped_percent": 0.9}, "scattering_potential_for_electrons_eV_ang3": 130.0, "dopant's_own_levels": [{"shell": "d", "lies": "in the conduction band", "mean_eV": 2.02, "range_eV": [1.94, 2.11], "filled_percent": 0, "on_the_dopant_percent": 58}, {"shell": "d", "lies": "in the conduction band", "mean_eV": 2.4, "range_eV": [2.36, 2.56], "filled_percent": 0, "on_the_dopant_percent": 44}], "energies_looked_at_eV": [-1.2, 3.3]}, "no_result": {"HSE06": "It wasn't run in this cell."}}, "run_times": ["PBEsol relaxation of a doped cell in VASP, 6 runs (64 atoms): 217 to 664 s each on 8 vCPUs (AMD EPYC, Intel Xeon).", "r²SCAN relaxation of a doped cell in VASP (64 atoms): 783 s on 16 vCPUs (AMD EPYC).", "r²SCAN relaxation of a doped cell in VASP, 2 runs (64 to 128 atoms): 2,139 to 2,256 s each on 32 vCPUs (AMD EPYC, Intel Xeon).", "r²SCAN bands of the doped cell in VASP (128 atoms): 3,057 s on 32 vCPUs (Intel Xeon).", "r²SCAN bands of the undoped cell in VASP (128 atoms): 3,696 s on 32 vCPUs (AMD EPYC).", "TASK bands of the doped cell in VASP (128 atoms): 3,502 s on 32 vCPUs (Intel Xeon).", "TASK bands of the undoped cell in VASP (128 atoms): 4,519 s on 32 vCPUs (AMD EPYC).", "LAK bands of the doped cell in VASP (128 atoms): 2,265 s on 32 vCPUs (AMD EPYC).", "LAK bands of the undoped cell in VASP (128 atoms): 5,405 s on 32 vCPUs (AMD EPYC).", "r²SCAN stress of the doped cell in VASP (128 atoms): 5,104 s on 32 vCPUs (AMD EPYC).", "r²SCAN stress of the undoped cell in VASP (128 atoms): 3,291 s on 32 vCPUs (AMD EPYC)."]}